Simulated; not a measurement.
{"formula": "HgBeS2", "space_group": "I-42d", "property": "point defect", "of": {"defect": "Hg vacancy"}, "method": {"name": "r²SCAN supercell at one k-point, searched from several starting structures in PBEsol, corrected for its size, and set against HSE06's band edges", "program": "VASP 6.6.1, with our DFT code for the band edges and the permittivity, and pydefect 0.10.1 for the correction"}, "notes": ["Charges from +4 to −2 were calculated, in a supercell of 48 atoms whose images lie 10.1 Å apart. There, at one mean-value k-point, away from Γ, VASP relaxed 33 defect structures with PBEsol, and then, with r²SCAN, the best at each charge that the defect held. A relaxation stops, often at its first step in the second functional, once it is predicted to gain under 4 meV more in the first or 8 meV in the second, and that gain is counted. One that runs out of steps may have up to 50 meV left. The size correction (after Kumagai and Oba) uses a static permittivity of 12.8 to 19.1 by axis.", "At a charge of 0 or above, the vacancy's holes can bond the anions around it in many ways. So further starting structures brought those anions together, or moved one towards the empty site. The most promising new structures, if any, were also relaxed in r²SCAN, and count where it finds them clearly lower. A still lower one isn't ruled out.", "The remaining notes are on the crystal's structure and ground state.", "The gap in r²SCAN is typically 20 to 30% too narrow, by our tests."], "caution": "Some of these results are doubtful; see the notes after them.", "values": {"host_band_gap_eV": 2.5, "stable_charges": [4, 2, 0, -2], "further_charges_may_be_stable": true, "transition_levels": [{"charges": "+4/+2", "above_valence_band_eV": 0.34, "below_conduction_band_eV": 2.16}, {"charges": "+2/0", "above_valence_band_eV": 0.66, "below_conduction_band_eV": 1.84}, {"charges": "0/-2", "above_valence_band_eV": 0.79, "below_conduction_band_eV": 1.7}], "formation_energy_with_fermi_level_at_valence_band_top_eV": {"+4": -0.05, "+2": 0.62, "0": 1.94, "-2": 3.52}, "formation_energy_with_fermi_level_in_mid_gap_eV": 1.03, "growth_for_these_energies": {"favours_the_defect": "most", "chemical_potentials_from_elements_at_0_K_eV": {"Hg": -0.48}, "in_equilibrium_with": ["the phases into which the crystal would decompose, in its place", "elemental S", "solid HgS from the Materials Project"]}, "opposite_growth": {"chemical_potentials_from_elements_at_0_K_eV": {"Hg": 0.0}, "in_equilibrium_with": ["the phases into which the crystal would decompose, in its place", "elemental Hg"], "adds_to_formation_energy_eV": 0.48}}, "structure": {"cell": {"a": 5.481, "c": 10.228}, "sites": [["Hg", "4a", 0, 0, 0], ["Be", "4b", 0, 0, 0.5], ["S", "8d", 0.3182, 0.25, 0.125]], "relaxed_in": "r²SCAN", "starting_structure": "a calculated one from the Alexandria database"}, "ground_state": {"method": "r²SCAN", "program": "our DFT code", "energy_above_hull_meV_per_atom": 45, "magnetic_order": "none"}, "notes_on_the_results": {"notes": ["Aligned by the mean electrostatic potential, HSE06's valence-band top lies 0.40 eV below r²SCAN's, and its conduction-band bottom 0.18 eV above r²SCAN's, whose gap is 1.91 eV with the supercell's settings. These values leave out spin–orbit coupling, which hardly changes the ground state's gap. Unless it is said below, a deep level stays put while those edges move, so its depth changes by that edge's shift.", "The level (+4/+2) is where those two charges cross, but the charge +3 may be stable between them, since no state was found that holds its electron, but with a calculated band mass of 0.26 free-electron masses that would be bound too tightly for a hydrogen-like model. The charge of +2 may not be stable at all, since the state at a charge of +3 may lie lower. The level (+2/0) takes more than one electron at once, and there the charge +1 lies at most 0.66 eV higher (which is what a free hole adds to the charge of 0), so the size of any negative U isn't known. The level (0/−2) takes more than one electron at once, but there the charge −1 lies 0.04 eV higher with its hole self-trapped (and its self-interaction taken out), so near that a negative U isn't shown.", "At a charge of −2, its 4 nearest S (at first 2.56 Å away) move about 0.1 Å inwards. At a charge of 0, one S atom nearby moves 1.3 Å towards the site, and then has 1 S at 2.11 Å and 1 Be at 2.23 Å. At a charge of +2, one S atom nearby moves 3.0 Å, into the empty site, and then has 2 S at 2.13 Å. At a charge of +4, one S atom nearby moves 2.1 Å, into the empty site, and then has 2 S at 1.99 to 2.10 Å, while one other S atom moves 2.0 Å towards the site, and 4 atoms have between them formed 3 S–S bonds of 1.99 to 2.10 Å.", "These energies put the crystal 45 meV per atom above its competing phases of other formulas, so it is taken as level with them, which narrows the chemical potentials' range or fixes them.", "The following capture's numbers are only for information, and aren't settled, since one of its two states is never stable. At a charge of −1 the defect can capture an electron from the conduction-band bottom, which frees 1.74 eV. The atoms then move, by 5.5 amu^½ Å in mass-weighted distance, and give 0.55 eV to phonons, so the emission peaks at 1.20 eV. Of that relaxation, 0.18 eV is the correction for the cell's size, mostly for the ions' polarisation beyond it. The motion and its forces are only those within the cell. By the forces that set off that motion, the phonons' mean energy is 40 meV, and so the Huang–Rhys factor is 14. That makes the band 0.35 eV wide at half its height in the cold, and 0.43 eV at 300 K. The two states' parabolas cross 0.65 eV up, which is the classical barrier to capture without light. Any error in HSE06's gap passes into these energies. This capture is at the level (−1/−2), 0.75 eV above the valence-band top and 1.74 eV below the conduction-band bottom. That isn't among the levels above, since the state at a charge of −1 misses being stable by 0.04 eV where it comes nearest. In that state the hole traps itself. 62% of its orbital is on one S, with 8% on another S nearby. The first S's 2 bonds to Be, of 2.08 Å, lengthen by 0.07 Å, and its bond to Hg, of 2.44 Å, lengthens by 0.14 Å. The S moves 0.22 Å relative to those neighbours.", "These further numbers aren't settled. A state at a charge of +3 isn't counted, since this method can't put a further, loosely held hole on the same footing as the trapped first one. If it is counted, then by r²SCAN's own states, at +4, +3, +2, +1, 0, −1 and −2, without the trapped one, the metastable (+4/+3) lies 0.59 eV above the valence-band top.", "With the Fermi level at the valence-band top, the formation energy is 2.77 eV at a charge of −1. By these runs that charge is never stable.", "With the Fermi level less than 0.01 eV above the valence-band top, or less than 0.73 eV below the conduction-band bottom, its energy is below zero, so it would form until it had pushed the Fermi level back.", "The level (+4/+2) lies inside r²SCAN's own valence band, and would leave the gap if it moved with that edge to HSE06's. Only the nearest neighbours are listed, so longer bonds may be left out. HSE06 often makes so wide a gap too narrow, by a few tenths of an eV or, in the widest, by over 2 eV, so levels may lie further from one edge or both than is given, and one just inside the true gap may be missed. The edges' error also passes into the formation energies of charged states, and of those with a shallow or localised carrier."], "on_the_method": {"known_error": "This sort of defect wasn't checked systematically, but donors' levels deeper than 0.1 eV were 0.4 eV from measured ones on average, and anion vacancies' 0.6 eV; formation energies were 0.5 eV off for Schottky and Frenkel pairs, nearly all in halides, and a like calculation of neutral oxygen vacancies was 0.8 eV off."}}, "run_times": {"this_property": ["Our DFT code, r²SCAN single point (8 atoms, 75 k-points): 5 s on 4 vCPUs (Intel Xeon).", "Our DFT code, HSE06 single point with band energies (8 atoms, 75 k-points, bands at 1 k-point): 31 s on 16 vCPUs (Intel Xeon).", "Our DFT code, r²SCAN single point with band energies (8 atoms, 147 k-points, bands at 4 k-points): 4 s on 4 vCPUs (AMD EPYC 9R45).", "Our DFT code, r²SCAN DFPT Γ-point phonons, permittivity and Born charges with their ground state (8 atoms, 5×5×5 k-mesh, further k-points of its own for the field's response): 23 s on 16 vCPUs (AMD EPYC).", "Our DFT code, r²SCAN DFPT Γ-point phonons with their ground state (8 atoms, 432 k-points): 28 s on 16 vCPUs (AMD EPYC).", "pydefect, finite-size charge corrections, 39 runs: 2 to 5 s each on 4 vCPUs, summing to 92 s.", "Its runs, timed or not, include those on the perfect crystal, and any on an element, but not those behind its hull of competing phases."]}}